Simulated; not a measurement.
{"formula": "KF", "space_group": "Fm-3m", "property": "the gap, split-off energies, and Rashba and valley splittings of an insulator", "method": {"name": "a study of the band edges with spin–orbit coupling, starting from the crystal as relaxed in r²SCAN", "program": "dft", "settings": {"functional": "r2SCAN"}, "run_in": "r²SCAN with spin–orbit coupling", "as_run": ["The DFT code calculated the crystal again in r²SCAN with spin–orbit coupling, self-consistently and with no atom moved."], "in_general": "The DFT code finds the band edges self-consistently with spin–orbit coupling, on the ground state's structure. A Rashba or other linear coefficient is half the slope at which the spins' branches part, from where time reversal joins them. In r²SCAN, split-off energies lie typically 5% under the measurements in Carrier and Wei (arXiv:cond-mat/0403409). One giant Rashba splitting matches Sakano's photoemission (arXiv:1205.3005). The gaps are too narrow. The DFT code gives the levels and spins. Our own scripts take their differences and slopes, and take the crystal field out of a split-off energy by Hopfield's model."}, "notes": ["The DFT code calculated the crystal again in r²SCAN with spin–orbit coupling, self-consistently and with no atom moved.", "The crystal has an inversion, which with time reversal keeps every level twofold, so no band's spins are split."], "structure": {"cell": {"a": 5.318}, "sites": [["K", "4a", 0, 0, 0], ["F", "4b", 0.5, 0.5, 0.5]], "relaxed_in": "r²SCAN", "starting_structure": "a measured one from the Crystallography Open Database"}, "values": {"band_gap_with_spin–orbit_coupling_in_r²SCAN_in_eV": 6.89, "split-off_energy_of_the_valence_edge_in_r²SCAN_in_eV": 0.063, "spin_splitting_at_the_valence_edge_in_r²SCAN_in_meV": 0, "linear_coefficient_of_the_valence_edge's_spin_splitting_in_r²SCAN_in_eV_Å": 0, "share_of_Rashba's_pattern_in_the_valence_edge's_spins_in_r²SCAN_in_%": 0, "share_of_the_valence_edge's_spins_on_one_axis_in_r²SCAN_in_%": null, "overall_share_of_the_valence_edge's_spins_on_one_axis_in_r²SCAN_in_%": null, "split-off_energy_of_the_conduction_edge_in_r²SCAN_in_eV": null, "spin_splitting_at_the_conduction_edge_in_r²SCAN_in_meV": 0, "linear_coefficient_of_the_conduction_edge's_spin_splitting_in_r²SCAN_in_eV_Å": 0, "share_of_Rashba's_pattern_in_the_conduction_edge's_spins_in_r²SCAN_in_%": 0, "share_of_the_conduction_edge's_spins_on_one_axis_in_r²SCAN_in_%": null, "overall_share_of_the_conduction_edge's_spins_on_one_axis_in_r²SCAN_in_%": null, "valley_splitting_of_the_valence_edge_in_r²SCAN_in_meV": 0}, "notes_on_the_results": {"notes": ["Band gap with the coupling: 6.89 eV, direct, at Γ, against 6.91 eV without it.", "Without the coupling, the valence edge at Γ is a threefold level. With it, the edge there is fourfold, counting spins, and a twofold level lies 63 meV lower, which is the split-off energy.", "Without the coupling, the conduction edge isn't a threefold level that lies clear of the other bands, so it gets no split-off energy."]}, "run_times": {"this_calculation": ["r²SCAN+SOC single point with band energies (2 atoms, 6×6×6 k-mesh, with a search for the band edges over many further k-points): 3 s on 4 vCPUs (Intel Xeon)."]}}